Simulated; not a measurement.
{"formula": "Na2HgPb", "space_group": "Cmcm", "property": "orbital make-up of the electronic states", "method": {"name": "r²SCAN, with Löwdin's projections of the states", "program": "our DFT code", "known_error": "In our tests on 61 crystals, our DFT code and VASP agreed within 0.05 eV on a centre and 1 point on a share nine times in ten, but another choice of orbitals often changes a share by 10 to 60% of itself, and typically moves a centre by 0.1 eV, or by 0.3 for an early metal's d and 0.7 for a metal's p."}, "notes": ["Our DFT code projects the states on free atoms' orbitals, made orthogonal by Löwdin's method, and our own script averages over energy, so counts and shares are approximate.", "A shell's centre is the mean energy of the middle 80% of its filled states, over all its element's atoms, and its marks are the means around their 10% and 90% points. Its count includes its share of the bonds, so a formally empty shell has one too.", "Energies are from the Fermi level, and states are counted down to −17 eV. A shell may have gaps between its marks, so its centre is a mean and needn't be a level. Weight in a distant band can pull a mark far out, and the centre too.", "Densities of states are of both spins, and are converged to about 5%, except beside narrow peaks and in dips. Those at the Fermi level are averaged over about 0.1 eV, so beside a steep edge they take in its tail.", "The rest of the states lies in shells that aren't named, such as most elements' outer s, or in no orbital, as between the atoms. Most metals' empty p shells aren't projected on, so their neighbours' counts and shares take in part of that weight.", "These states are calculated without spin–orbit coupling, which would split Hg 5d and Pb 6p.", "The remaining notes are on the crystal's structure and ground state.", "A real form can lie above another if it is made at high pressure or temperature. DFT can also misrank two forms, as r²SCAN puts rutile above anatase, and hcp Co above bcc."], "values": {"filled_shells": {"Hg 5d": {"electrons_per_atom": 9.9, "centre_eV": -7.38, "lower_mark_eV": -8.1, "upper_mark_eV": -7.0}, "Pb 6s": {"electrons_per_atom": 1.8, "centre_eV": -8.22, "lower_mark_eV": -9.5, "upper_mark_eV": -4.4}, "Pb 6p": {"electrons_per_atom": 3.6, "centre_eV": -1.36, "lower_mark_eV": -4.4, "upper_mark_eV": -0.3}}, "states_at_the_fermi_level_per_eV_per_atom": 0.22, "mean_states_per_eV_per_atom_in_ranges_from_the_fermi_level": {"−1.5 to 0 eV": 0.49, "−0.3 to 0 eV": 0.41, "0 to 0.3 eV": 0.11, "0 to 1.5 eV": 0.26}, "shares_at_the_fermi_level_percent": {"Pb 6p": 61, "Pb 6s": 2, "Hg 5d": 1, "the rest": 36}, "states_at_the_fermi_level_per_eV_per_atom_of_its_element": {"Hg 5d": 0.006, "Pb 6s": 0.018, "Pb 6p": 0.53}}, "structure": {"cell": {"a": 9.658, "b": 7.893, "c": 6.041}, "sites": [["Na", "8g", 0.1836, 0.3355, 0.25], ["Hg", "4a", 0, 0, 0], ["Pb", "4c", 0, 0.6816, 0.25]], "relaxed_in": "r²SCAN", "starting_structure": "a calculated one from the Materials Project"}, "ground_state": {"method": "r²SCAN", "program": "our DFT code", "energy_above_hull_meV_per_atom": 24, "magnetic_order": "none"}, "notes_on_the_results": {"notes": ["Within 1.5 eV of the Fermi level the density of states, per eV and atom and averaged over about 0.1 eV, is highest (0.67) at −0.55 eV. It stays above half of that from −1.83 to −0.08 eV, which reaches beyond those 1.5 eV. Within 1.5 eV of the Fermi level it is lowest (0.11) at +0.15 eV.", "The remaining notes are on the crystal's structure and ground state.", "Another structure of this formula, one built by analogy with a form of Na₂CdPb, in space group F-43m, lies 7 meV per atom below the crystal."]}, "run_times": {"this_property": ["Our DFT code, r²SCAN single point with density of states (8 atoms, 6×6×6 k-mesh, 11×11×11 k-mesh for the density of states): 24 s on 16 vCPUs (AMD EPYC)."]}}